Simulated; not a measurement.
{"formula": "Ag2Ta2O7", "space_group": "Fd-3m", "property": "plasma frequency and Fermi velocity", "method": {"name": "r²SCAN", "program": "The DFT code and BoltzTraP2 26.3.1", "known_error": "In our tests on 28 metals, its plasma frequencies missed the measured ones by 13% in the median and were mostly too high, most of all in the magnets Fe and FeSn, at 1.7 and 2.6 times the measured."}, "notes": ["BoltzTraP2 interpolated the bands from 35 irreducible k-points. The sums over the Fermi surface are at 300 K, without spin–orbit coupling. The plasma frequency is Drude's, unscreened. All electrons are taken to have one mean free path λ, which isn't calculated. Correlations that make electrons heavier are left out.", "These are the figures of the magnetic order that is given, and can change much with that order.", "The remaining notes are on the crystal's structure and ground state.", "Without a U, r²SCAN can turn an insulating oxide or halide with moments into a metal.", "r²SCAN can give a metal moments that are too large, or that the real one lacks, and can choose the wrong order."], "caution": "The crystal's structure or ground state is in some doubt; see the notes after the results.", "structure": {"origin_choice": 2, "cell": {"a": 10.397}, "sites": [["Ag", "16c", 0, 0, 0], ["Ta", "16d", 0.5, 0.5, 0.5], ["O", "8a", 0.125, 0.125, 0.125], ["O", "48f", 0.4327, 0.125, 0.125]], "relaxed_in": "r²SCAN", "starting_structure": "a calculated one from the Alexandria database"}, "values": {"plasma_frequency_eV": 1.44, "rms_fermi_velocity_1e5_m_per_s": 1.72, "resistivity_times_mean_free_path_1e-16_ohm_m2": 48.7, "spin_polarisation_of_current_percent": -94}, "ground_state": {"method": "r²SCAN", "program": "dft", "energy_above_hull_meV_per_atom": 72, "magnetic_order": "ferromagnetic", "kind_of_order_is_decided_in_this_method": false}, "notes_on_the_results": {"notes": ["The mean plasma frequency is 0.26 eV for the majority spin and 1.41 eV for the minority spin, which add in squares. In these sums the two spins have 0.05 and 0.29 states per eV and atom, with root-mean-square velocities of 0.80 and 1.83 × 10⁵ m/s. With one relaxation time, the current's spin polarisation is 94%, in favour of the minority spin.", "The remaining notes are on the crystal's structure and ground state.", "The magnetic order is undecided, since the lowest states are too close to rank with confidence."]}, "run_times": {"this_property": ["r²SCAN single point with band energies, 3 runs (22 atoms, 8×8×8 k-mesh, spin-polarised): from 12 s (bands at 35 k-points) to 32 s (bands at 320 k-points) on 16 vCPUs, summing to 63 s.", "BoltzTraP2, band interpolation and Boltzmann transport, 2 runs (22 atoms, 16 bands): 5 s (35 irreducible k-points) and 6 s (20 irreducible k-points) on 4 vCPUs (AMD EPYC).", "Together these used 18 vCPU-minutes."]}}